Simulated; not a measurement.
{"formula": "Au2Bi2Sb", "space_group": "R-3m", "property": "orbital make-up of the electronic states", "method": {"name": "r²SCAN+rVV10, with Löwdin's projections of the states", "program": "our DFT code", "known_error": "In our tests on 61 crystals, our DFT code and VASP agreed within 0.05 eV on a centre and 1 point on a share nine times in ten, but another choice of orbitals often changes a share by 10 to 60% of itself, and typically moves a centre by 0.1 eV, or by 0.3 for an early metal's d and 0.7 for a metal's p."}, "notes": ["Our DFT code projects the states on free atoms' orbitals, made orthogonal by Löwdin's method, and our own script averages over energy, so counts and shares are approximate.", "A shell's centre is the mean energy of the middle 80% of its filled states, over all its element's atoms, and its marks are the means around their 10% and 90% points. Its count includes its share of the bonds, so a formally empty shell has one too.", "Energies are from the Fermi level, and states are counted down to −12 eV, or −17 for Bi 6s, Bi 6p, Sb 5s and Sb 5p. A shell may have gaps between its marks, so its centre is a mean and needn't be a level. Weight in a distant band can pull a mark far out, and the centre too.", "Densities of states are of both spins, and are converged to about 5%, except beside narrow peaks and in dips. Those at the Fermi level are averaged over about 0.1 eV, so beside a steep edge they take in its tail.", "The rest of the states lies in shells that aren't named, such as most elements' outer s, or in no orbital, as between the atoms. Most metals' empty p shells aren't projected on, so their neighbours' counts and shares take in part of that weight.", "These states are calculated without spin–orbit coupling, which would split Au 5d, Bi 6p and Sb 5p."], "values": {"filled_shells": {"Au 5d": {"electrons_per_atom": 9.6, "centre_eV": -4.87, "lower_mark_eV": -5.8, "upper_mark_eV": -3.6}, "Bi 6s": {"electrons_per_atom": 1.9, "centre_eV": -10.96, "lower_mark_eV": -12.6, "upper_mark_eV": -5.3}, "Bi 6p": {"electrons_per_atom": 3.2, "centre_eV": -2.99, "lower_mark_eV": -6.8, "upper_mark_eV": -0.5}, "Sb 5s": {"electrons_per_atom": 1.8, "centre_eV": -9.31, "lower_mark_eV": -11.1, "upper_mark_eV": -2.8}, "Sb 5p": {"electrons_per_atom": 3.4, "centre_eV": -3.48, "lower_mark_eV": -6.3, "upper_mark_eV": -0.5}}, "states_at_the_fermi_level_per_eV_per_atom": 0.51, "mean_states_per_eV_per_atom_in_ranges_from_the_fermi_level": {"−1.5 to 0 eV": 0.51, "−0.3 to 0 eV": 0.53, "0 to 0.3 eV": 0.5, "0 to 1.5 eV": 0.45}, "shares_at_the_fermi_level_percent": {"Bi 6p": 51, "Sb 5p": 26, "Au 5d": 9, "Bi 6s": 3, "Sb 5s": 1, "the rest": 10}, "states_at_the_fermi_level_per_eV_per_atom_of_its_element": {"Au 5d": 0.12, "Bi 6s": 0.037, "Bi 6p": 0.65, "Sb 5s": 0.035, "Sb 5p": 0.65}}, "structure": {"cell": {"a": 4.187, "c": 25.252}, "sites": [["Au", "6c", 0, 0, 0.393], ["Bi", "6c", 0, 0, 0.2106], ["Sb", "3a", 0, 0, 0]], "relaxed_in": "r²SCAN+rVV10", "starting_structure": "a calculated one from the Alexandria database"}, "ground_state": {"method": "r²SCAN+rVV10", "program": "our DFT code", "energy_above_hull_meV_per_atom": 40, "magnetic_order": "none"}, "notes_on_the_results": {"notes": ["Within 1.5 eV of the Fermi level the density of states, per eV and atom and averaged over about 0.1 eV, is highest (0.53) at −0.05 eV. Within 1.5 eV of the Fermi level it is lowest (0.37) at +1.15 eV."]}, "run_times": {"this_property": ["Our DFT code, r²SCAN+rVV10 single point with density of states (5 atoms, 10×10×10 k-mesh, 18×18×18 k-mesh for the density of states): 22 s on 16 vCPUs (AMD EPYC)."]}}